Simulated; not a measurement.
{"formula": "Sc4MgNi", "space_group": "F-43m", "property": "a calculation that gave no result", "of": {"calculation": "magnetocrystalline anisotropy", "settings": {"functional": "r2SCAN", "self-consistent": false}}, "method": {"name": "magnetocrystalline anisotropy, for the crystal as relaxed in r²SCAN", "program": "dft"}, "caution": "The crystal's structure or ground state is in some doubt; see the notes after the results.", "structure": {"cell": {"a": 12.752}, "sites": [["Sc", "16e", 0.0956, 0.0956, 0.0956], ["Sc", "24f", 0.3139, 0, 0], ["Sc", "24g", 0.5641, 0.25, 0.25], ["Mg", "16e", 0.3311, 0.3311, 0.3311], ["Ni", "16e", 0.8918, 0.8918, 0.8918]], "relaxed_in": "r²SCAN", "starting_structure": "a calculated one from the Alexandria database"}, "ground_state": {"method": "r²SCAN", "program": "dft", "energy_above_hull_meV_per_atom": 18, "magnetic_order": "ferromagnetic", "kind_of_order_is_decided_in_this_method": false}, "notes_on_the_results": {"notes": ["No orbital moments are given, since the spins' response to spin–orbit coupling could not be solved. By its cubic symmetry the crystal has no anisotropy of second order.", "The remaining notes are on the crystal's structure and ground state.", "The magnetic order is undecided, since the lowest states are too close to rank with confidence. DFT often gives a metal weak moments that the real one lacks, so this one's may not be real."]}, "run_times": {"this_calculation": ["r²SCAN single point with force-theorem magnetic anisotropy, stopped by an error (24 atoms, 4×4×4 k-mesh, spin-polarised): 80 s on 16 vCPUs (AMD EPYC)."]}}